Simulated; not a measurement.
{"material": "Re₃B on CdZnTe₂(110)", "family": "metallic compounds on III–V and II–VI semiconductors", "design": {"semiconductor": "CdZnTe2", "face": "(110)", "contact": "Re3B"}, "name": "Re₃B on CdZnTe₂(110)", "semiconductor": "CdZnTe2", "semiconductor_face": "(110)", "contact": "Re3B", "contact_structure": "relaxed from COD 1511311", "contact_space_group": "Cmcm", "spin": "none, so any magnetic order is left out", "terminating_element": null, "segregated_element": null, "method": "Periodic cells of alternating semiconductor and contact, each with two interfaces and its own orientation of the contact, which takes the strain. The learned potential PET-MAD chose each cell's endings and arrangement. Our DFT code then relaxed all but the semiconductor's middle in r²SCAN (PAW, 480 eV). A barrier joins r²SCAN's Fermi level to the bulk's HSE06 band edges through the electrostatic potential in that middle, with spin–orbit coupling in the valence edge. It and the interface energy are means of the cell's two interfaces. The interface energy is against the bulk semiconductor and the strained contact, whose strain energy is the learned potential's, at the chemical potentials given, which are in the middle of any range that is left free, and against the pure element for any added atoms. That with no reservoir has each cell at the potentials that favour it least, of those that the two crystals allow with the difference between the two mixed elements held as given. A relaxation has settled once its forces are under 0.12 eV/Å and the next step promises under 0.03 eV, or once they are under 0.35 eV/Å and two steps have gained under 0.03 eV.", "check_against_measurements": {"summary": "This method failed its comparison with measurements on such contacts. Against 47 published barriers of cleanly laid contacts on III–V crystals, nearly all pure metals and two on an antimony-covered face, it was 0.30 eV off (root mean square), and 0.19 eV too low on average. The difference between two contacts on one crystal was 0.22 eV off, which is worse than the 0.17 eV of predicting none, though the difference between two semiconductors under one metal did beat that. These compounds, the ordered alloys and interface energies are unchecked. So these values are this method's, and aren't known to be a real contact's.", "properties": {}}, "notes": ["every interface is clean and at 0 K; the search lets the outer 3 to 4 Å of each crystal mix, which for a reactive metal can take up most or all of the contact, as that may be only 11 Å thick", "the search is short and can miss the lowest arrangement, and the barriers have no image lowering or band bending", "the k-mesh is shifted to leave out the zone's centre, so states at a band's very edge aren't sampled; a negative barrier means that the Fermi level lies in the band, and its size is rough", "VASP supplied the band edges' small steps from the k-mesh to the true extrema, and the spin–orbit shift", "the two mixed elements' chemical potentials differ as the energies of formation of CdTe and ZnTe do, or as nearly as the contact allows", "CdZnTe₂ is an ordered crystal, which stands for the alloy with equal parts", "a parent compound's calculated gap is 0.2 to 0.4 eV too narrow, so this crystal's is probably narrower than the real alloy's", "the comparison with measurements above has no II–VI crystal; in a separate one, electron barriers on ZnS, ZnTe and CdTe were nearly 0.4 eV too low"], "caution": "Some of these results are doubtful; see the notes after them.", "electron_barrier_eV": 0.29, "hole_barrier_eV": 1.18, "hse06_band_gap_eV": 1.48, "interface_energy_J_per_m2": 1.98, "interface_energy_with_no_reservoir_J_per_m2": 2.19, "values_are": "means over the cells", "cells_without_a_result": 0, "barrier_standard_error_eV": 0.19, "barrier_standard_error_is": "from the difference between a cell's two interfaces", "chemical_potentials_against_the_elements_eV": {"Cd": -0.56, "Zn": -0.56, "Te": -0.56, "Re": -0.15, "B": -0.45}, "cells": [{"contact_face": "(010)", "contact_strains_percent": [7.0, -5.3], "area_angstrom2": 85.5, "formula": "B25Cd18Re83Te42Zn21", "electron_barrier_eV": 0.27, "hole_barrier_eV": 1.21, "interface_energy_J_per_m2": 1.82, "rough_electron_barriers_at_the_semiconductors_upper_and_lower_faces_from_the_field_in_its_middle_eV": [0.64, -0.11], "k_mesh": [4, 2, 1], "largest_force_eV_per_angstrom": 0.016, "relaxation_settled": true, "thickest_mixed_layer_angstrom": 0.0, "contact_atoms": 108, "contact_atoms_over_3.6_angstrom_from_the_semiconductors": 78, "structure_from_the_learned_potential": {"lattice_angstrom": [[4.468, 6.376, 0.0], [-8.936, 6.376, 0.0], [5.362, -0.08, 45.972]], "species": ["Re", "Re", "Re", "Re", "Re", "Re", "Re", "Re", "Re", "Re", "Re", "Re", "B", "B", "B", "B", "B", "B", "B", "B", "Re", "Re", "Re", "Re", "Re", "Re", "Re", "Re", "Re", "Re", "Re", "Zn", "Zn", "Te", "Te", "Te", "Te", "Te", "Zn", "Te", "Te", "Te", "Cd", "Cd", "Cd", "Zn", "Te", "Zn", "Te", "Zn", "Te", "Te", "Cd", "Te", "Cd", "Te", "Cd", "Zn", "Te", "Zn", "Te", "Zn", "Te", "Te", "Cd", "Te", "Cd", "Te", "Cd", "Zn", "Te", "Zn", "Te", "Zn", "Te", "Te", "Cd", "Te", "Cd", "Te", "Cd", "Zn", "Te", "Zn", "Te", "Zn", "Te", "Te", "Cd", "Te", "Cd", "Te", "Cd", "Zn", "Te", "Zn", "Zn", "Te", "Te", "Cd", "Cd", "Te", "Te", "Te", "Cd", "Zn", "Te", "Te", "Te", "Zn", "Te", "Zn", "B", "Re", "Re", "Re", "Re", "Re", "Re", "Re", "Re", "Re", "Re", "Re", "Re", "Re", "Re", "Re", "Re", "Re", "Re", "Re", "Re", "Re", "Re", "Re", "Re", "B", "B", "B", "B", "B", "B", "B", "B", "Re", "Re", "Re", "Re", "Re", "Re", "Re", "Re", "Re", "Re", "Re", "Re", "Re", "Re", "Re", "Re", "Re", "Re", "Re", "Re", "Re", "Re", "Re", "Re", "B", "B", "B", "B", "B", "B", "B", "B", "Re", "Re", "Re", "Re", "Re", "Re", "Re", "Re", "Re", "Re", "Re", "Re"], "cartesian_positions_angstrom": [[-3.894, 4.45, -18.107], [-1.648, 2.826, -18.082], [0.578, 1.247, -18.074], [-6.128, 6.026, -18.07], [-1.974, 9.586, -17.56], [0.236, 7.931, -17.571], [2.504, 6.378, -17.557], [-4.202, 11.137, -17.525], [-3.622, 7.187, -17.519], [0.798, 4.021, -17.497], [-5.877, 8.761, -17.487], [-1.398, 5.588, -17.506], [-1.663, 7.61, -16.536], [2.762, 4.42, -16.534], [0.575, 6.029, -16.505], [-3.87, 9.169, -16.484], [-3.107, 3.176, -16.425], [-7.562, 6.338, -16.286], [-0.88, 1.572, -16.241], [-5.353, 4.757, -16.231], [-3.324, 5.227, -15.622], [1.153, 2.069, -15.592], [-5.531, 6.854, -15.552], [-1.13, 3.608, -15.49], [-0.538, 9.184, -15.242], [1.655, 7.651, -15.226], [3.884, 5.993, -15.17], [-2.787, 10.751, -15.096], [-5.295, 9.564, -14.962], [1.408, 4.798, -14.878], [-3.122, 7.932, -14.87], [-0.916, 6.32, -14.808], [-7.403, 6.605, -13.736], [-3.028, 3.505, -13.506], [0.372, 3.047, -13.217], [-5.021, 7.741, -12.954], [2.256, 6.452, -12.936], [-1.878, 9.296, -12.933], [-4.399, 11.044, -12.896], [-4.415, 11.229, -10.17], [-0.059, 5.18, -10.15], [-4.455, 5.147, -10.119], [-2.05, 9.752, -9.721], [2.09, 3.568, -9.618], [-2.243, 3.628, -9.521], [-4.478, 6.349, -7.806], [-2.238, 7.817, -7.785], [-8.933, 6.392, -7.818], [-6.718, 7.833, -7.84], [-0.016, 6.344, -7.806], [2.232, 7.815, -7.841], [-4.468, 4.912, -5.585], [-2.234, 9.564, -5.585], [-4.468, 11.288, -5.585], [2.234, 3.188, -5.585], [0.0, 4.912, -5.585], [-2.234, 3.188, -5.585], [-4.468, 6.376, -3.351], [-2.234, 7.841, -3.351], [-8.936, 6.376, -3.351], [-6.702, 7.841, -3.351], [0.0, 6.376, -3.351], [2.234, 7.841, -3.351], [-4.468, 4.912, -1.117], [-2.234, 9.564, -1.117], [-4.468, 11.288, -1.117], [2.234, 3.188, -1.117], [0.0, 4.912, -1.117], [-2.234, 3.188, -1.117], [-4.468, 6.376, 1.117], [-2.234, 7.841, 1.117], [-8.936, 6.376, 1.117], [-6.702, 7.841, 1.117], [0.0, 6.376, 1.117], [2.234, 7.841, 1.117], [-4.468, 4.912, 3.351], [-2.234, 9.564, 3.351], [-4.468, 11.288, 3.351], [2.234, 3.188, 3.351], [0.0, 4.912, 3.351], [-2.234, 3.188, 3.351], [-4.468, 6.376, 5.585], [-2.234, 7.841, 5.585], [-8.936, 6.376, 5.585], [-6.702, 7.841, 5.585], [0.0, 6.376, 5.585], [2.234, 7.841, 5.585], [-4.506, 4.857, 7.79], [-2.311, 9.581, 7.772], [-4.508, 11.304, 7.839], [2.286, 3.04, 7.942], [0.129, 4.925, 7.801], [-2.156, 3.28, 7.738], [0.186, 6.587, 9.856], [-2.291, 7.62, 9.837], [-4.719, 6.397, 9.943], [-8.756, 6.376, 10.088], [-2.031, 1.604, 10.025], [-6.717, 7.988, 10.346], [-2.029, 3.734, 11.804], [-2.46, 9.441, 11.834], [-4.672, 4.738, 12.171], [-4.677, 11.046, 12.178], [0.109, 5.537, 12.278], [1.804, 4.422, 14.248], [-3.589, 11.629, 14.494], [-6.392, 7.62, 14.544], [-1.092, 0.984, 14.704], [-2.488, 8.166, 14.714], [-5.352, 4.706, 14.732], [-2.0, 4.205, 14.824], [-0.134, 6.623, 14.858], [-4.801, 9.873, 16.134], [-2.746, 10.224, 16.556], [-4.507, 7.786, 16.547], [2.13, 3.008, 16.608], [-0.023, 4.581, 16.626], [3.81, 5.512, 16.681], [-0.527, 8.635, 16.686], [-2.286, 6.144, 16.66], [1.639, 7.014, 16.717], [-6.992, 6.632, 17.066], [-0.361, 1.791, 17.2], [-4.788, 4.947, 17.224], [-2.565, 3.402, 17.242], [-4.775, 9.778, 18.458], [-2.52, 8.214, 18.468], [-0.341, 6.58, 18.513], [1.939, 5.022, 18.532], [-5.079, 6.983, 18.955], [-2.262, 11.015, 19.101], [4.459, 6.211, 19.118], [1.629, 2.173, 18.993], [-0.595, 3.784, 19.011], [-2.845, 5.39, 19.033], [2.192, 7.795, 19.164], [-0.046, 9.39, 19.172], [-6.992, 6.608, 20.102], [-0.301, 1.823, 20.1], [-2.529, 3.425, 20.106], [-4.79, 5.029, 20.102], [-3.902, 8.646, 20.201], [2.815, 3.851, 20.223], [0.571, 5.473, 20.246], [-1.68, 7.064, 20.237], [-4.182, 10.619, 21.205], [2.528, 5.838, 21.211], [0.275, 7.437, 21.224], [-1.966, 9.034, 21.201], [-5.823, 8.282, 21.325], [0.878, 3.506, 21.32], [-1.359, 5.105, 21.332], [-3.611, 6.705, 21.326], [-6.159, 5.438, 21.825], [0.556, 0.66, 21.819], [-1.681, 2.252, 21.824], [-3.92, 3.852, 21.815], [2.825, 3.892, 23.211], [0.592, 5.487, 23.215], [-1.648, 7.084, 23.21], [-3.879, 8.68, 23.216], [-3.62, 11.452, 23.811], [3.085, 6.675, 23.814], [0.848, 8.272, 23.813], [-1.382, 9.86, 23.817], [-6.43, 7.422, 23.702], [0.273, 2.641, 23.701], [-1.968, 4.238, 23.703], [-4.197, 5.827, 23.704], [0.568, 0.68, 24.783], [-1.665, 2.281, 24.781], [-3.901, 3.872, 24.791], [-6.128, 5.459, 24.783], [-5.252, 9.109, 24.928], [1.452, 4.321, 24.93], [-0.801, 5.906, 24.923], [-3.028, 7.493, 24.928], [3.408, 4.714, 25.913], [1.163, 6.31, 25.874], [-1.076, 7.886, 25.885], [-3.298, 9.484, 25.888], [1.754, 2.366, 26.008], [-0.487, 3.963, 26.012], [-2.726, 5.544, 26.036], [-4.954, 7.148, 26.019], [-7.491, 5.902, 26.482], [-0.803, 1.134, 26.487], [-3.036, 2.713, 26.492], [-5.272, 4.306, 26.503]]}, "structure_relaxed_in_r2scan": {"lattice_angstrom": [[4.468, 6.376, 0.0], [-8.936, 6.376, 0.0], [5.298, -0.176, 45.989]], "species": ["Re", "Re", "Re", "Re", "Re", "Re", "Re", "Re", "Re", "Re", "Re", "Re", "B", "B", "B", "B", "B", "B", "B", "B", "Re", "Re", "Re", "Re", "Re", "Re", "Re", "Re", "Re", "Re", "Re", "Zn", "Zn", "Te", "Te", "Te", "Te", "Te", "Zn", "Te", "Te", "Te", "Cd", "Cd", "Cd", "Zn", "Te", "Zn", "Te", "Zn", "Te", "Te", "Cd", "Te", "Cd", "Te", "Cd", "Zn", "Te", "Zn", "Te", "Zn", "Te", "Te", "Cd", "Te", "Cd", "Te", "Cd", "Zn", "Te", "Zn", "Te", "Zn", "Te", "Te", "Cd", "Te", "Cd", "Te", "Cd", "Zn", "Te", "Zn", "Te", "Zn", "Te", "Te", "Cd", "Te", "Cd", "Te", "Cd", "Zn", "Te", "Zn", "Zn", "Te", "Te", "Cd", "Cd", "Te", "Te", "Te", "Cd", "Zn", "Te", "Te", "Te", "Zn", "Te", "Zn", "B", "Re", "Re", "Re", "Re", "Re", "Re", "Re", "Re", "Re", "Re", "Re", "Re", "Re", "Re", "Re", "Re", "Re", "Re", "Re", "Re", "Re", "Re", "Re", "Re", "B", "B", "B", "B", "B", "B", "B", "B", "Re", "Re", "Re", "Re", "Re", "Re", "Re", "Re", "Re", "Re", "Re", "Re", "Re", "Re", "Re", "Re", "Re", "Re", "Re", "Re", "Re", "Re", "Re", "Re", "B", "B", "B", "B", "B", "B", "B", "B", "Re", "Re", "Re", "Re", "Re", "Re", "Re", "Re", "Re", "Re", "Re", "Re"], "cartesian_positions_angstrom": [[-3.893, 4.483, -18.082], [-1.64, 2.867, -18.063], [0.588, 1.281, -18.062], [-6.124, 6.071, -18.06], [-1.973, 9.612, -17.613], [0.238, 7.958, -17.603], [2.501, 6.403, -17.6], [-4.196, 11.172, -17.593], [-3.624, 7.234, -17.502], [0.832, 4.029, -17.484], [-5.842, 8.826, -17.436], [-1.409, 5.612, -17.549], [-1.669, 7.617, -16.524], [2.77, 4.483, -16.515], [0.551, 6.038, -16.506], [-3.815, 9.181, -16.444], [-3.121, 3.165, -16.421], [-7.597, 6.326, -16.302], [-0.9, 1.573, -16.282], [-5.35, 4.794, -16.292], [-3.324, 5.23, -15.583], [1.15, 2.093, -15.591], [-5.533, 6.912, -15.567], [-1.135, 3.643, -15.499], [-0.551, 9.207, -15.257], [1.643, 7.672, -15.211], [3.888, 6.003, -15.136], [-2.799, 10.764, -15.102], [-5.26, 9.647, -14.94], [1.378, 4.814, -14.881], [-3.121, 7.889, -14.846], [-0.909, 6.335, -14.754], [-7.369, 6.667, -13.705], [-3.005, 3.495, -13.51], [0.393, 3.048, -13.193], [-5.07, 7.806, -12.925], [2.246, 6.454, -12.938], [-1.878, 9.3, -12.952], [-4.326, 11.146, -12.874], [-4.441, 11.224, -10.151], [-0.068, 5.143, -10.123], [-4.461, 5.111, -10.113], [-2.09, 9.751, -9.752], [2.089, 3.504, -9.7], [-2.256, 3.576, -9.563], [-4.477, 6.328, -7.828], [-2.243, 7.819, -7.792], [-8.936, 6.371, -7.842], [-6.72, 7.825, -7.846], [-0.027, 6.336, -7.811], [2.228, 7.803, -7.832], [-4.468, 4.912, -5.585], [-2.234, 9.564, -5.585], [-4.468, 11.288, -5.585], [2.234, 3.188, -5.585], [0.0, 4.912, -5.585], [-2.234, 3.188, -5.585], [-4.468, 6.376, -3.351], [-2.234, 7.841, -3.351], [-8.936, 6.376, -3.351], [-6.702, 7.841, -3.351], [0.0, 6.376, -3.351], [2.234, 7.841, -3.351], [-4.468, 4.912, -1.117], [-2.234, 9.564, -1.117], [-4.468, 11.288, -1.117], [2.234, 3.188, -1.117], [0.0, 4.912, -1.117], [-2.234, 3.188, -1.117], [-4.468, 6.376, 1.117], [-2.234, 7.841, 1.117], [-8.936, 6.376, 1.117], [-6.702, 7.841, 1.117], [0.0, 6.376, 1.117], [2.234, 7.841, 1.117], [-4.468, 4.912, 3.351], [-2.234, 9.564, 3.351], [-4.468, 11.288, 3.351], [2.234, 3.188, 3.351], [0.0, 4.912, 3.351], [-2.234, 3.188, 3.351], [-4.468, 6.376, 5.585], [-2.234, 7.841, 5.585], [-8.936, 6.376, 5.585], [-6.702, 7.841, 5.585], [0.0, 6.376, 5.585], [2.234, 7.841, 5.585], [-4.504, 4.868, 7.784], [-2.31, 9.578, 7.797], [-4.499, 11.313, 7.829], [2.288, 3.048, 7.953], [0.131, 4.931, 7.784], [-2.157, 3.284, 7.76], [0.208, 6.599, 9.849], [-2.28, 7.613, 9.836], [-4.73, 6.403, 9.956], [-8.73, 6.362, 10.111], [-2.01, 1.61, 10.022], [-6.714, 8.004, 10.347], [-2.004, 3.742, 11.818], [-2.388, 9.495, 11.79], [-4.62, 4.769, 12.173], [-4.62, 11.046, 12.163], [0.133, 5.529, 12.25], [1.805, 4.4, 14.277], [-3.552, 11.656, 14.515], [-6.352, 7.648, 14.579], [-1.1, 0.963, 14.703], [-2.448, 8.212, 14.746], [-5.384, 4.635, 14.738], [-1.958, 4.255, 14.842], [-0.062, 6.689, 14.81], [-4.842, 9.866, 16.169], [-2.789, 10.239, 16.6], [-4.492, 7.783, 16.62], [2.084, 3.015, 16.67], [0.009, 4.598, 16.664], [3.833, 5.531, 16.724], [-0.493, 8.667, 16.674], [-2.246, 6.19, 16.692], [1.632, 7.045, 16.733], [-6.977, 6.634, 17.105], [-0.394, 1.779, 17.182], [-4.815, 4.934, 17.2], [-2.554, 3.456, 17.225], [-4.793, 9.795, 18.49], [-2.521, 8.246, 18.513], [-0.341, 6.598, 18.561], [1.956, 5.077, 18.562], [-5.081, 6.98, 18.979], [-2.276, 11.034, 19.131], [4.468, 6.243, 19.11], [1.609, 2.194, 19.014], [-0.594, 3.803, 19.021], [-2.853, 5.41, 19.018], [2.203, 7.835, 19.167], [-0.045, 9.4, 19.168], [-6.988, 6.638, 20.135], [-0.304, 1.852, 20.134], [-2.528, 3.457, 20.119], [-4.789, 5.038, 20.122], [-3.923, 8.63, 20.214], [2.771, 3.838, 20.238], [0.538, 5.445, 20.27], [-1.71, 7.059, 20.258], [-4.23, 10.582, 21.202], [2.49, 5.816, 21.213], [0.247, 7.417, 21.228], [-1.99, 9.015, 21.217], [-5.85, 8.276, 21.379], [0.854, 3.5, 21.401], [-1.392, 5.094, 21.383], [-3.63, 6.692, 21.384], [-6.189, 5.404, 21.815], [0.516, 0.634, 21.817], [-1.717, 2.226, 21.819], [-3.951, 3.822, 21.811], [2.815, 3.895, 23.236], [0.572, 5.495, 23.235], [-1.656, 7.088, 23.236], [-3.895, 8.68, 23.239], [-3.627, 11.456, 23.86], [3.078, 6.672, 23.862], [0.835, 8.263, 23.854], [-1.402, 9.851, 23.869], [-6.464, 7.402, 23.676], [0.236, 2.614, 23.685], [-1.997, 4.209, 23.671], [-4.231, 5.804, 23.673], [0.558, 0.671, 24.826], [-1.688, 2.272, 24.824], [-3.914, 3.87, 24.822], [-6.139, 5.456, 24.822], [-5.316, 9.042, 24.922], [1.389, 4.259, 24.918], [-0.862, 5.848, 24.919], [-3.088, 7.433, 24.922], [3.338, 4.643, 25.9], [1.094, 6.235, 25.884], [-1.141, 7.817, 25.881], [-3.361, 9.418, 25.893], [1.697, 2.313, 26.056], [-0.544, 3.909, 26.044], [-2.784, 5.485, 26.071], [-5.008, 7.085, 26.054], [-7.562, 5.823, 26.511], [-0.862, 1.047, 26.509], [-3.11, 2.625, 26.508], [-5.345, 4.215, 26.518]]}}, {"contact_face": "(001)", "contact_strains_percent": [-2.2, -4.3], "area_angstrom2": 114.0, "formula": "B37Cd28Re108Te55Zn24", "electron_barrier_eV": 0.32, "hole_barrier_eV": 1.15, "interface_energy_J_per_m2": 2.14, "k_mesh": [4, 2, 1], "largest_force_eV_per_angstrom": 0.108, "relaxation_settled": true, "thickest_mixed_layer_angstrom": 0.0, "contact_atoms": 145, "contact_atoms_over_3.6_angstrom_from_the_semiconductors": 97, "structure_from_the_learned_potential": {"lattice_angstrom": [[-8.936, 0.0, 0.0], [-4.468, -12.753, 0.0], [-2.564, 2.207, 45.344]], "species": ["Re", "Re", "Re", "Re", "Re", "Re", "Re", "Re", "Re", "B", "B", "B", "B", "B", "Re", "B", "B", "Re", "Re", "Re", "Re", "Re", "Re", "Re", "B", "B", "Re", "Re", "Re", "Re", "Re", "Re", "Re", "Re", "Re", "Re", "B", "Te", "Cd", "Cd", "Cd", "Cd", "Te", "Te", "Te", "Te", "Te", "Te", "Te", "Te", "Zn", "Zn", "Zn", "Zn", "Cd", "Cd", "Te", "Cd", "Te", "Te", "Cd", "Te", "Zn", "Te", "Zn", "Te", "Zn", "Te", "Zn", "Te", "Te", "Cd", "Te", "Cd", "Te", "Cd", "Te", "Cd", "Zn", "Te", "Zn", "Te", "Zn", "Te", "Zn", "Te", "Te", "Cd", "Te", "Cd", "Te", "Cd", "Te", "Cd", "Zn", "Te", "Zn", "Te", "Zn", "Te", "Zn", "Te", "Te", "Cd", "Te", "Cd", "Te", "Cd", "Te", "Cd", "Zn", "Te", "Zn", "Te", "Zn", "Te", "Zn", "Te", "Te", "Cd", "Te", "Cd", "Te", "Cd", "Te", "Cd", "Zn", "Zn", "Zn", "Te", "Zn", "Te", "Te", "Te", "Te", "Te", "Te", "Cd", "Te", "Cd", "Cd", "Cd", "Te", "Te", "Re", "Re", "Re", "Re", "Re", "Re", "Re", "Re", "Re", "Re", "Re", "Re", "Re", "Re", "Re", "Re", "Re", "Re", "B", "B", "B", "B", "B", "B", "B", "B", "B", "Re", "Re", "Re", "Re", "Re", "Re", "Re", "Re", "Re", "Re", "Re", "Re", "Re", "Re", "Re", "Re", "Re", "Re", "B", "B", "B", "B", "B", "B", "B", "B", "B", "Re", "Re", "Re", "Re", "Re", "Re", "Re", "Re", "Re", "Re", "Re", "Re", "Re", "Re", "Re", "Re", "Re", "Re", "Re", "Re", "Re", "Re", "Re", "Re", "Re", "Re", "Re", "B", "B", "B", "B", "B", "B", "B", "B", "B", "Re", "Re", "Re", "Re", "Re", "Re", "Re", "Re", "Re", "Re", "Re", "Re", "Re", "Re", "Re", "Re", "Re", "Re"], "cartesian_positions_angstrom": [[-8.835, -2.735, -19.512], [-8.78, -8.426, -19.584], [-4.382, -9.842, -19.471], [-8.801, -5.608, -19.544], [-4.32, -4.171, -19.547], [-4.339, -7.038, -19.51], [-8.755, -11.268, -19.579], [-4.303, -1.364, -19.558], [-13.302, -12.669, -19.428], [-9.83, -12.683, -18.292], [-9.842, -9.844, -18.278], [-5.398, -5.587, -18.243], [-9.759, -4.191, -18.143], [-5.355, -2.773, -18.155], [-6.918, -12.679, -18.156], [-9.817, -7.035, -18.128], [-5.317, -8.414, -17.999], [-6.936, -9.839, -18.154], [-2.463, -2.771, -18.114], [-2.509, -5.59, -18.068], [-7.006, -7.038, -18.092], [-7.0, -1.388, -18.034], [-11.497, -8.416, -18.012], [-7.043, -4.181, -18.035], [-5.244, -11.25, -17.922], [-0.785, -1.343, -17.935], [-11.5, -11.224, -17.963], [-8.889, -11.282, -16.896], [-4.415, -1.288, -16.855], [-4.417, -4.194, -16.831], [-8.893, -8.516, -16.858], [-4.416, -6.882, -16.783], [-8.88, -5.645, -16.775], [-4.353, -9.76, -16.672], [-8.845, -2.824, -16.7], [-13.207, -12.716, -16.609], [-10.614, -12.693, -16.598], [-6.988, -12.709, -15.472], [-2.001, -4.37, -15.241], [-10.832, -10.12, -15.153], [-6.854, -4.544, -15.128], [-6.963, -9.692, -15.097], [-4.613, -2.745, -14.619], [-9.072, -7.22, -14.601], [-4.512, -8.095, -14.453], [-8.401, -1.545, -14.399], [-11.162, -11.17, -12.477], [-6.69, -11.058, -12.365], [-2.258, -4.941, -12.359], [-6.723, -5.025, -12.296], [-4.505, -12.663, -12.278], [-4.46, -6.417, -12.116], [-8.988, -6.333, -11.967], [-8.913, -12.315, -11.804], [-6.734, -3.164, -10.14], [-11.187, -9.618, -10.08], [-8.949, -1.415, -10.094], [-2.215, -3.18, -10.128], [-4.47, -1.461, -10.039], [-4.439, -7.868, -9.955], [-6.668, -9.552, -9.976], [-8.956, -7.919, -9.928], [-8.938, -6.342, -7.764], [-11.18, -11.304, -7.838], [-4.462, -6.33, -7.763], [-6.708, -11.314, -7.809], [-4.48, -0.006, -7.775], [-6.705, -4.872, -7.87], [-8.939, -0.016, -7.798], [-2.231, -4.87, -7.861], [-8.936, -7.841, -5.585], [-11.169, -9.564, -5.585], [-4.468, -7.841, -5.585], [-6.702, -9.564, -5.585], [-4.468, -1.464, -5.585], [-6.702, -3.188, -5.585], [-8.936, -1.464, -5.585], [-2.234, -3.188, -5.585], [-8.936, -6.376, -3.351], [-11.169, -11.288, -3.351], [-4.468, -6.376, -3.351], [-6.702, -11.288, -3.351], [-4.468, 0.0, -3.351], [-6.702, -4.912, -3.351], [-8.936, 0.0, -3.351], [-2.234, -4.912, -3.351], [-8.936, -7.841, -1.117], [-11.169, -9.564, -1.117], [-4.468, -7.841, -1.117], [-6.702, -9.564, -1.117], [-4.468, -1.464, -1.117], [-6.702, -3.188, -1.117], [-8.936, -1.464, -1.117], [-2.234, -3.188, -1.117], [-8.936, -6.376, 1.117], [-11.169, -11.288, 1.117], [-4.468, -6.376, 1.117], [-6.702, -11.288, 1.117], [-4.468, 0.0, 1.117], [-6.702, -4.912, 1.117], [-8.936, 0.0, 1.117], [-2.234, -4.912, 1.117], [-8.936, -7.841, 3.351], [-11.169, -9.564, 3.351], [-4.468, -7.841, 3.351], [-6.702, -9.564, 3.351], [-4.468, -1.464, 3.351], [-6.702, -3.188, 3.351], [-8.936, -1.464, 3.351], [-2.234, -3.188, 3.351], [-8.936, -6.376, 5.585], [-11.169, -11.288, 5.585], [-4.468, -6.376, 5.585], [-6.702, -11.288, 5.585], [-4.468, 0.0, 5.585], [-6.702, -4.912, 5.585], [-8.936, 0.0, 5.585], [-2.234, -4.912, 5.585], [-8.996, -7.837, 7.84], [-11.146, -9.686, 7.923], [-4.438, -7.919, 7.742], [-6.744, -9.531, 7.78], [-4.454, -1.514, 7.772], [-6.711, -3.21, 7.827], [-8.905, -1.464, 7.824], [-2.179, -3.151, 7.743], [-4.529, -6.023, 9.47], [-8.836, -12.558, 9.74], [-8.909, -6.331, 10.01], [-6.622, -11.175, 10.056], [-0.074, -0.156, 10.127], [-2.288, -4.801, 10.047], [-11.172, -11.442, 10.178], [-6.687, -4.809, 10.246], [-8.271, -7.78, 12.282], [-0.856, -1.571, 12.359], [-4.332, -8.985, 12.413], [-3.341, -3.542, 12.432], [-3.836, -0.514, 12.457], [-10.825, -10.695, 12.942], [-6.222, -5.9, 13.045], [-6.747, -10.584, 13.022], [-6.741, -2.074, 13.323], [-2.33, -6.28, 13.357], [-8.819, -6.227, 14.564], [-8.802, -9.107, 14.575], [-4.35, -10.47, 14.647], [-8.73, -0.565, 14.64], [-8.778, -3.333, 14.63], [-8.767, -11.885, 14.616], [-4.318, -7.593, 14.692], [-4.32, -2.021, 14.655], [-4.256, -4.842, 14.739], [-6.203, -11.88, 15.864], [-6.234, -0.553, 15.828], [-1.74, -4.804, 15.831], [-10.687, -7.663, 15.827], [-10.681, -10.472, 15.838], [-1.698, -1.962, 15.878], [-6.246, -3.406, 15.884], [-6.218, -6.236, 15.92], [-6.233, -9.051, 15.923], [-7.875, -7.644, 15.838], [-3.419, -9.067, 15.974], [-7.89, -4.831, 15.878], [-3.368, -0.568, 15.927], [-12.349, -11.872, 16.036], [-3.36, -3.369, 16.029], [-7.872, -10.473, 16.001], [-7.919, -1.976, 16.071], [-3.407, -6.232, 16.16], [-8.896, -6.243, 17.297], [-4.459, -1.958, 17.35], [-8.916, -11.908, 17.325], [-8.904, -9.035, 17.31], [-4.469, -10.469, 17.4], [-8.947, -0.539, 17.389], [-8.922, -3.437, 17.355], [-4.478, -7.664, 17.423], [-4.484, -4.78, 17.407], [-2.384, -0.547, 18.295], [-11.286, -11.9, 18.235], [-6.858, -10.472, 18.3], [-2.365, -3.375, 18.259], [-6.834, -1.986, 18.263], [-2.342, -6.225, 18.235], [-6.849, -4.828, 18.322], [-11.279, -9.066, 18.234], [-6.851, -7.643, 18.34], [-7.811, -0.555, 19.622], [-7.789, -11.895, 19.708], [-12.28, -10.48, 19.602], [-7.806, -3.39, 19.669], [-3.327, -1.973, 19.673], [-7.8, -6.229, 19.735], [-3.33, -4.81, 19.619], [-7.791, -9.064, 19.724], [-3.339, -7.648, 19.6], [-5.002, -0.557, 19.69], [-5.016, -11.887, 19.741], [-9.459, -10.477, 19.658], [-5.002, -3.382, 19.723], [-9.476, -1.976, 19.712], [-5.003, -6.227, 19.75], [-9.47, -4.814, 19.68], [-5.016, -9.069, 19.767], [-9.465, -7.64, 19.663], [-2.419, -0.571, 21.121], [-11.378, -11.885, 21.042], [-6.876, -10.485, 21.143], [-2.431, -3.409, 21.077], [-6.898, -1.958, 21.074], [-2.445, -6.239, 21.044], [-6.882, -4.791, 21.119], [-11.381, -9.065, 21.028], [-6.873, -7.646, 21.15], [-8.955, -0.542, 22.099], [-8.99, -11.904, 22.03], [-4.477, -10.468, 22.13], [-8.97, -3.376, 22.061], [-4.504, -1.987, 22.069], [-8.982, -6.218, 22.025], [-4.486, -4.82, 22.103], [-8.995, -9.062, 22.014], [-4.475, -7.654, 22.128], [-3.552, -0.555, 23.437], [-12.514, -11.894, 23.546], [-8.019, -10.477, 23.391], [-3.561, -3.391, 23.488], [-8.04, -1.976, 23.491], [-3.563, -6.226, 23.532], [-8.035, -4.807, 23.438], [-3.578, -9.059, 23.577], [-8.022, -7.647, 23.395], [-6.374, -0.556, 23.427], [-6.364, -11.885, 23.509], [-10.85, -10.477, 23.415], [-6.373, -3.391, 23.471], [-1.897, -1.976, 23.481], [-6.368, -6.229, 23.494], [-1.896, -4.801, 23.426], [-6.365, -9.063, 23.537], [-10.842, -7.645, 23.41], [-8.996, -0.579, 24.902], [-8.968, -11.876, 24.817], [-4.543, -10.486, 24.956], [-8.97, -3.412, 24.886], [-4.506, -1.956, 24.867], [-8.969, -6.244, 24.815], [-4.525, -4.793, 24.896], [-8.953, -9.063, 24.801], [-4.545, -7.624, 24.936]]}, "structure_relaxed_in_r2scan": {"lattice_angstrom": [[-8.936, 0.0, 0.0], [-4.468, -12.753, 0.0], [-2.494, 2.212, 45.45]], "species": ["Re", "Re", "Re", "Re", "Re", "Re", "Re", "Re", "Re", "B", "B", "B", "B", "B", "Re", "B", "B", "Re", "Re", "Re", "Re", "Re", "Re", "Re", "B", "B", "Re", "Re", "Re", "Re", "Re", "Re", "Re", "Re", "Re", "Re", "B", "Te", "Cd", "Cd", "Cd", "Cd", "Te", "Te", "Te", "Te", "Te", "Te", "Te", "Te", "Zn", "Zn", "Zn", "Zn", "Cd", "Cd", "Te", "Cd", "Te", "Te", "Cd", "Te", "Zn", "Te", "Zn", "Te", "Zn", "Te", "Zn", "Te", "Te", "Cd", "Te", "Cd", "Te", "Cd", "Te", "Cd", "Zn", "Te", "Zn", "Te", "Zn", "Te", "Zn", "Te", "Te", "Cd", "Te", "Cd", "Te", "Cd", "Te", "Cd", "Zn", "Te", "Zn", "Te", "Zn", "Te", "Zn", "Te", "Te", "Cd", "Te", "Cd", "Te", "Cd", "Te", "Cd", "Zn", "Te", "Zn", "Te", "Zn", "Te", "Zn", "Te", "Te", "Cd", "Te", "Cd", "Te", "Cd", "Te", "Cd", "Zn", "Zn", "Zn", "Te", "Zn", "Te", "Te", "Te", "Te", "Te", "Te", "Cd", "Te", "Cd", "Cd", "Cd", "Te", "Te", "Re", "Re", "Re", "Re", "Re", "Re", "Re", "Re", "Re", "Re", "Re", "Re", "Re", "Re", "Re", "Re", "Re", "Re", "B", "B", "B", "B", "B", "B", "B", "B", "B", "Re", "Re", "Re", "Re", "Re", "Re", "Re", "Re", "Re", "Re", "Re", "Re", "Re", "Re", "Re", "Re", "Re", "Re", "B", "B", "B", "B", "B", "B", "B", "B", "B", "Re", "Re", "Re", "Re", "Re", "Re", "Re", "Re", "Re", "Re", "Re", "Re", "Re", "Re", "Re", "Re", "Re", "Re", "Re", "Re", "Re", "Re", "Re", "Re", "Re", "Re", "Re", "B", "B", "B", "B", "B", "B", "B", "B", "B", "Re", "Re", "Re", "Re", "Re", "Re", "Re", "Re", "Re", "Re", "Re", "Re", "Re", "Re", "Re", "Re", "Re", "Re"], "cartesian_positions_angstrom": [[-8.914, -2.753, -19.538], [-8.891, -8.424, -19.579], [-4.456, -9.829, -19.51], [-8.904, -5.582, -19.546], [-4.42, -4.144, -19.559], [-4.429, -7.006, -19.552], [-8.83, -11.249, -19.574], [-4.396, -1.348, -19.562], [-13.372, -12.641, -19.484], [-9.918, -12.661, -18.311], [-9.935, -9.867, -18.272], [-5.409, -5.556, -18.198], [-9.789, -4.187, -18.061], [-5.424, -2.734, -18.184], [-6.946, -12.656, -18.208], [-9.878, -7.026, -18.154], [-5.294, -8.373, -18.016], [-6.945, -9.817, -18.21], [-2.46, -2.742, -18.244], [-2.567, -5.564, -18.141], [-6.98, -7.019, -18.233], [-7.071, -1.36, -18.131], [-11.561, -8.415, -18.096], [-7.106, -4.183, -18.099], [-5.25, -11.23, -17.907], [-0.775, -1.332, -17.975], [-11.61, -11.229, -18.029], [-8.937, -11.299, -16.963], [-4.446, -1.247, -16.92], [-4.413, -4.143, -16.914], [-8.918, -8.536, -16.95], [-4.404, -6.822, -16.818], [-8.866, -5.672, -16.836], [-4.381, -9.714, -16.692], [-8.868, -2.823, -16.725], [-13.259, -12.713, -16.64], [-10.733, -12.706, -16.622], [-7.02, -12.673, -15.5], [-1.985, -4.418, -15.29], [-10.863, -9.984, -15.247], [-6.771, -4.619, -15.224], [-6.928, -9.62, -15.203], [-4.54, -2.751, -14.64], [-8.924, -7.265, -14.61], [-4.49, -8.02, -14.432], [-8.407, -1.515, -14.407], [-11.122, -11.197, -12.525], [-6.658, -11.068, -12.383], [-2.228, -4.966, -12.359], [-6.699, -5.001, -12.319], [-4.487, -12.665, -12.287], [-4.452, -6.396, -12.086], [-8.949, -6.313, -11.946], [-8.879, -12.301, -11.808], [-6.712, -3.158, -10.172], [-11.161, -9.647, -10.162], [-8.928, -1.419, -10.079], [-2.194, -3.186, -10.174], [-4.445, -1.459, -10.037], [-4.411, -7.887, -9.934], [-6.638, -9.573, -10.012], [-8.928, -7.935, -9.921], [-8.927, -6.339, -7.785], [-11.164, -11.29, -7.844], [-4.446, -6.326, -7.778], [-6.692, -11.313, -7.8], [-4.47, 0.001, -7.793], [-6.69, -4.868, -7.872], [-8.92, -0.011, -7.811], [-2.216, -4.86, -7.86], [-8.936, -7.841, -5.585], [-11.169, -9.564, -5.585], [-4.468, -7.841, -5.585], [-6.702, -9.564, -5.585], [-4.468, -1.464, -5.585], [-6.702, -3.188, -5.585], [-8.936, -1.464, -5.585], [-2.234, -3.188, -5.585], [-8.936, -6.376, -3.351], [-11.169, -11.288, -3.351], [-4.468, -6.376, -3.351], [-6.702, -11.288, -3.351], [-4.468, 0.0, -3.351], [-6.702, -4.912, -3.351], [-8.936, 0.0, -3.351], [-2.234, -4.912, -3.351], [-8.936, -7.841, -1.117], [-11.169, -9.564, -1.117], [-4.468, -7.841, -1.117], [-6.702, -9.564, -1.117], [-4.468, -1.464, -1.117], [-6.702, -3.188, -1.117], [-8.936, -1.464, -1.117], [-2.234, -3.188, -1.117], [-8.936, -6.376, 1.117], [-11.169, -11.288, 1.117], [-4.468, -6.376, 1.117], [-6.702, -11.288, 1.117], [-4.468, 0.0, 1.117], [-6.702, -4.912, 1.117], [-8.936, 0.0, 1.117], [-2.234, -4.912, 1.117], [-8.936, -7.841, 3.351], [-11.169, -9.564, 3.351], [-4.468, -7.841, 3.351], [-6.702, -9.564, 3.351], [-4.468, -1.464, 3.351], [-6.702, -3.188, 3.351], [-8.936, -1.464, 3.351], [-2.234, -3.188, 3.351], [-8.936, -6.376, 5.585], [-11.169, -11.288, 5.585], [-4.468, -6.376, 5.585], [-6.702, -11.288, 5.585], [-4.468, 0.0, 5.585], [-6.702, -4.912, 5.585], [-8.936, 0.0, 5.585], [-2.234, -4.912, 5.585], [-8.99, -7.848, 7.823], [-11.158, -9.677, 7.939], [-4.45, -7.925, 7.721], [-6.749, -9.548, 7.819], [-4.451, -1.516, 7.775], [-6.71, -3.211, 7.862], [-8.917, -1.489, 7.788], [-2.187, -3.195, 7.81], [-4.517, -6.054, 9.486], [-8.869, -12.52, 9.729], [-8.922, -6.381, 10.04], [-6.632, -11.194, 10.063], [-0.069, -0.156, 10.092], [-2.283, -4.853, 10.085], [-11.206, -11.409, 10.169], [-6.692, -4.857, 10.203], [-8.272, -7.801, 12.304], [-0.834, -1.629, 12.276], [-4.442, -8.976, 12.457], [-3.174, -3.44, 12.556], [-3.983, -0.465, 12.447], [-10.986, -10.888, 13.038], [-6.635, -5.282, 13.167], [-6.819, -10.629, 13.106], [-6.764, -1.958, 13.322], [-2.399, -6.255, 13.386], [-8.858, -6.224, 14.587], [-8.871, -9.124, 14.608], [-4.387, -10.462, 14.722], [-8.777, -0.524, 14.627], [-8.771, -3.309, 14.558], [-8.841, -11.894, 14.678], [-4.379, -7.556, 14.762], [-4.401, -2.021, 14.713], [-4.316, -4.842, 14.805], [-6.232, -11.852, 15.945], [-6.282, -0.549, 15.964], [-1.691, -4.797, 15.887], [-10.709, -7.647, 15.927], [-10.693, -10.462, 15.915], [-1.664, -1.947, 15.892], [-6.305, -3.382, 16.018], [-6.244, -6.204, 15.963], [-6.304, -9.021, 16.046], [-7.931, -7.638, 15.847], [-3.438, -9.038, 16.001], [-7.964, -4.803, 15.864], [-3.369, -0.579, 15.92], [-12.369, -11.874, 15.994], [-3.328, -3.356, 16.012], [-7.914, -10.464, 15.975], [-7.988, -1.962, 16.009], [-3.377, -6.191, 16.18], [-8.856, -6.228, 17.32], [-4.398, -1.946, 17.357], [-8.854, -11.904, 17.351], [-8.861, -9.033, 17.342], [-4.408, -10.463, 17.398], [-8.898, -0.527, 17.398], [-8.883, -3.415, 17.374], [-4.431, -7.637, 17.431], [-4.433, -4.754, 17.421], [-2.319, -0.525, 18.339], [-11.239, -11.882, 18.292], [-6.783, -10.448, 18.356], [-2.32, -3.358, 18.303], [-6.781, -1.972, 18.304], [-2.302, -6.21, 18.29], [-6.798, -4.799, 18.359], [-11.253, -9.047, 18.296], [-6.8, -7.624, 18.372], [-7.739, -0.532, 19.679], [-7.754, -11.882, 19.731], [-12.227, -10.459, 19.674], [-7.738, -3.374, 19.722], [-3.291, -1.957, 19.693], [-7.75, -6.209, 19.779], [-3.287, -4.787, 19.665], [-7.741, -9.048, 19.743], [-3.293, -7.617, 19.651], [-4.951, -0.544, 19.769], [-4.934, -11.876, 19.795], [-9.4, -10.463, 19.738], [-4.944, -3.372, 19.802], [-9.386, -1.961, 19.75], [-4.946, -6.205, 19.811], [-9.396, -4.793, 19.737], [-4.935, -9.045, 19.82], [-9.395, -7.632, 19.73], [-2.386, -0.556, 21.112], [-11.338, -11.867, 21.099], [-6.854, -10.468, 21.144], [-2.394, -3.382, 21.088], [-6.866, -1.94, 21.121], [-2.402, -6.213, 21.069], [-6.852, -4.771, 21.152], [-11.343, -9.029, 21.087], [-6.848, -7.636, 21.162], [-8.95, -0.521, 22.179], [-8.954, -11.888, 22.099], [-4.474, -10.447, 22.201], [-8.952, -3.36, 22.137], [-4.476, -1.969, 22.132], [-8.954, -6.191, 22.104], [-4.468, -4.81, 22.177], [-8.963, -9.044, 22.084], [-4.469, -7.622, 22.207], [-3.584, -0.54, 23.53], [-12.514, -11.868, 23.607], [-8.057, -10.452, 23.488], [-3.569, -3.377, 23.557], [-8.039, -1.95, 23.554], [-3.564, -6.21, 23.617], [-8.06, -4.781, 23.535], [-3.571, -9.036, 23.621], [-8.053, -7.625, 23.476], [-6.396, -0.53, 23.46], [-6.415, -11.863, 23.553], [-10.859, -10.455, 23.444], [-6.4, -3.366, 23.488], [-1.937, -1.951, 23.512], [-6.415, -6.206, 23.538], [-1.927, -4.783, 23.47], [-6.405, -9.039, 23.557], [-10.856, -7.624, 23.448], [-9.004, -0.557, 24.936], [-8.992, -11.869, 24.894], [-4.548, -10.461, 24.968], [-9.009, -3.387, 24.932], [-4.547, -1.936, 24.911], [-9.004, -6.227, 24.892], [-4.536, -4.766, 24.952], [-8.993, -9.028, 24.878], [-4.555, -7.614, 24.969]]}}], "notes_on_the_results": {"notes": ["at electron barriers under 0.16 eV the Fermi level is inside r²SCAN's own conduction band, whose electrons may hold the barrier up", "the search could add or remove atoms at the chemical potentials given, as if from a reservoir, and the interface energy includes what that gained; had the two crystals been their only source, with pure elements left over or the alloy's proportions shifted, the same cells would give 2.19 J/m², or less if those elements reacted in turn"]}, "run_times": ["structure search with the learned potential PET-MAD, 2 runs (189 to 252 atoms): 1,285 to 1,442 s each on 16 vCPUs (AMD EPYC).", "r²SCAN relaxation in our DFT code, 2 runs (189 to 252 atoms): 612 to 933 s each on 60 vCPUs (AMD EPYC, Intel Xeon).", "r²SCAN single point in our DFT code (189 atoms): 445 s on 60 vCPUs (AMD EPYC).", "r²SCAN single point in our DFT code (252 atoms): 383 s on 60 vCPUs (AMD EPYC)."]}